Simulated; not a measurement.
{"formula": "C12H15CuN3O5", "space_group": "P-1", "property": "refractive index and optical absorption", "method": {"name": "r²SCAN+rVV10 by independent particles, moved to HSE06's gap, without excitons, local fields, phonons or spin–orbit coupling", "program": "dft", "known_error": "We have no test on magnets, and in our tests on 54 other crystals with direct gaps over 1.2 eV, it missed the refractive index measured below the gap by 3% on average."}, "notes": ["The onsets share the error of HSE06's gap. In our tests on nine magnetic oxides of copper, HSE06's gap was always wider than the measured one, by 1.4 eV on average.", "Coordinates of k are in the reciprocal axes of the conventional cell.", "The remaining notes are on the crystal's structure and ground state.", "r²SCAN binds monovalent Cu in oxides too weakly against divalent Cu and the metal, by about 0.1 eV for each Cu atom in our test against measurement. So it makes Cu₂O unstable against CuO and Cu, though the real one is stable.", "Without a U, the gap in r²SCAN+rVV10 of a compound with moments on an open d shell can be several times too narrow.", "r²SCAN+rVV10 can choose the wrong magnetic order, or give one to a crystal that really has none."], "caution": "Some of these results are doubtful; see the notes after them.", "structure": {"cell": {"a": 7.025, "b": 7.889, "c": 13.331, "alpha": 89.6, "beta": 94.96, "gamma": 97.57}, "sites": [["N", "2i", 0.0313, 0.2085, 0.0692], ["N", "2i", 0.1679, 0.8045, 0.3198], ["N", "2i", 0.2685, 0.5474, 0.9456], ["H", "2i", 0.034, 0.0704, 0.6197], ["H", "2i", 0.0537, 0.364, 0.4868], ["H", "2i", 0.1027, 0.5356, 0.1223], ["H", "2i", 0.0237, 0.767, 0.6882], ["H", "2i", 0.156, 0.615, 0.9309], ["H", "2i", 0.2486, 0.4897, 0.5597], ["H", "2i", 0.2125, 0.8227, 0.7858], ["H", "2i", 0.2432, 0.4844, 0.4276], ["H", "2i", 0.2036, 0.633, 0.7139], ["H", "2i", 0.2934, 0.9148, 0.0757], ["H", "2i", 0.3025, 0.1846, 0.7474], ["H", "2i", 0.3525, 0.6691, 0.251], ["H", "2i", 0.3783, 0.5947, 0.998], ["H", "2i", 0.3847, 0.0526, 0.1788], ["H", "2i", 0.4423, 0.1098, 0.0542], ["Cu", "2i", 0.3829, 0.9298, 0.4306], ["C", "2i", 0.0116, 0.1567, 0.6793], ["C", "2i", 0.0644, 0.6225, 0.1775], ["C", "2i", 0.1217, 0.3343, 0.8226], ["C", "2i", 0.1598, 0.2211, 0.7496], ["C", "2i", 0.1635, 0.1361, 0.083], ["C", "2i", 0.2047, 0.6961, 0.2495], ["C", "2i", 0.2079, 0.4084, 0.4939], ["C", "2i", 0.1762, 0.7663, 0.7114], ["C", "2i", 0.2838, 0.4027, 0.8977], ["C", "2i", 0.3165, 0.2568, 0.4977], ["C", "2i", 0.3307, 0.048, 0.0993], ["C", "2i", 0.2973, 0.8582, 0.6351], ["O", "2i", 0.2568, 0.1374, 0.4353], ["O", "2i", 0.2403, 0.8314, 0.5435], ["O", "2i", 0.4258, 0.3241, 0.9122], ["O", "2i", 0.4597, 0.2584, 0.5623], ["O", "2i", 0.4483, 0.9544, 0.6675]], "relaxed_in": "r²SCAN+rVV10", "starting_structure": "a measured one from the Crystallography Open Database"}, "values": {"refractive_index_at_long_wavelengths": 1.58, "electronic_permittivity": 2.49, "refractive_index_at_589_nm": 1.6, "refractive_index_at_589_nm_by_polarisation": {"at 47° from c": 1.47, "at 44° from b": 1.64, "at 21° from a": 1.67}, "birefringence_at_long_wavelengths": 0.183, "birefringence_at_589_nm": 0.191, "abbe_number": 45, "onset_of_direct_absorption_at_1_per_μm_eV": 4.51, "onset_above_band_gap_eV": 0.46, "onset_of_direct_absorption_at_10_per_μm_eV": 5.21, "direct_absorption_at_589_nm_per_μm": 0, "efficiency_of_an_ideal_solar_cell_0.5_μm_thick_by_direct_absorption_percent": 0.0}, "ground_state": {"method": "r²SCAN+rVV10", "program": "dft", "energy_above_hull_meV_per_atom": 187, "magnetic_order": "antiferromagnetic"}, "notes_on_the_results": {"notes": ["Every transition is moved up by 2.61 eV, which makes the least direct gap 4.06 eV, as in HSE06. That is also its band gap, to within 0.02 eV.", "The transition across r²SCAN+rVV10's least direct gap, at the zone-boundary point k = (0.5, −0.5, 0), is forbidden or nearly so: its Kane energy 2|p|²/m is under 0.01 eV. The first transition at that point whose mean Kane energy is 1 eV or more lies 2.87 eV higher.", "Direct absorption that is under 1 per μm, but can still matter in a thick piece, begins at the least direct gap of 4.06 eV.", "Some polarisation reaches 1 per μm at 4.50 eV, and each has done so by 5.21 eV. But they don't all reach it at once until 5.82 eV.", "Up to 11 eV, the mean ε₂, smoothed by 0.1 eV, has 7 peaks, of which the lowest in energy and the most prominent are 0.13 at 4.6 eV, 2.2 at 7.0 eV, 1.9 at 7.8 eV and 2.2 at 9.6 eV.", "The shift exceeds the gap that it corrects, so the strength of the absorption near the edge is uncertain. Where that absorption is strong, the index is uncertain too, even at long wavelengths. In a magnet one shift for all transitions is crude, and those within an ion's own shell, which colour many such crystals, are missing. Local fields, which are strong in a molecule or a molecular ion, would lower the index most along its bonds, and can halve the birefringence, though they hardly changed a carbonate's.", "The remaining notes are on the crystal's structure and ground state.", "Its volume ends 6% smaller than in the measured structure from which it began. The calculation leaves out thermal and zero-point expansion."]}, "run_times": {"this_property": ["HSE06 single point with band energies (72 atoms, 12 k-points, bands at 6 k-points, spin-polarised): 3.4 min on 32 vCPUs (Intel Xeon).", "r²SCAN+rVV10 single point with independent-particle optics (72 atoms, 60 k-points, 30-point k-mesh for the optics, 302 bands, k·p interpolation between the k-points, spin-polarised): 7.1 min on 16 vCPUs (Intel Xeon).", "r²SCAN+rVV10 single point with independent-particle optics (72 atoms, 60 k-points, 1 k-point for the optics, 86 empty bands, spin-polarised): 4.0 min on 16 vCPUs (AMD EPYC).", "Together these used 4.8 vCPU-hours."]}}